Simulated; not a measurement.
{"formula": "BaCa3", "space_group": "Pmmm", "property": "electric field gradients and quadrupole couplings", "method": {"name": "r²SCAN", "program": "dft", "known_error": "In our tests on 74 crystals, 83 quadrupole couplings of various elements lay typically 10% from the measured ones, and within 25% four times in five, though small ones can be far off."}, "notes": ["The gradients are for atoms at rest. Vzz is the tensor's principal value of largest size. A coupling is the size of eQVzz/h, for the isotope's tabulated quadrupole moment Q (Stone, IAEA, INDC(NDS)-0833, 2021). A site's number counts its element's sites in the structure's order."], "caution": "Some of these results are doubtful; see the notes after them.", "values": {"sites": {"Ba": {"Vzz_1e21_V_per_m2": 6.56, "asymmetry": 0.19, "Vzz_axis": "along a", "isotope": "137Ba", "quadrupole_coupling_size_MHz": 37.4, "highest_NQR_line_MHz": 18.8}, "Ca1": {"Vzz_1e21_V_per_m2": 0.34, "asymmetry": 0.53, "isotope": "43Ca", "quadrupole_coupling_size_MHz": 0.336, "highest_NQR_line_MHz": 0.07}, "Ca2": {"Vzz_1e21_V_per_m2": -0.22, "asymmetry": 0.65, "isotope": "43Ca", "quadrupole_coupling_size_MHz": 0.222, "highest_NQR_line_MHz": 0.045}}}, "structure": {"cell": {"a": 4.157, "b": 5.479, "c": 8.478}, "sites": [["Ba", "1a", 0, 0, 0], ["Ca", "1c", 0, 0, 0.5], ["Ca", "2t", 0.5, 0.5, 0.2705]], "relaxed_in": "r²SCAN", "starting_structure": "a calculated one from the Alexandria database"}, "ground_state": {"method": "r²SCAN", "program": "dft", "energy_above_hull_meV_per_atom": 29, "magnetic_order": "none"}, "notes_on_the_results": {"notes": ["At Ca1 and Ca2, a coarser mesh of k-points may change the gradient by up to a quarter, or by 0.04 × 10²¹ V/m² where it is small.", "The remaining notes are on the crystal's structure and ground state.", "Started from a learned potential's guess instead, DFT relaxes the crystal into another form, with space group P4/mmm and 48.55 Å³ per atom, which is 13 meV per atom lower, and which the energy above the hull doesn't count.", "Another structure of this formula, one built by analogy with a form of BaSr₃, in space group Fm-3m, lies 7 meV per atom below the crystal."]}, "run_times": {"this_property": ["r²SCAN single point with electric field gradients, 2 runs (4 atoms): 8 s (2,002 k-points) and 20 s (5,320 k-points) on 16 vCPUs (AMD EPYC)."]}}